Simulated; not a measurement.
{"material": "amorphous Hf₅₇Al₃₆Zr₇ oxide", "nominal_atomic_percent": {"Al": 12.77, "Hf": 20.21, "O": 64.54, "Zr": 2.48}, "how_its_cells_were_made": "The learned potential PET-MAD-S 1.6 cooled 6 melts of about 102 atoms (starting temperature 3900 to 4500 K) at 86 to 99 K/ps, with its pressure corrected to DFT's, to 45% of their starting temperature, and then to 300 K in a few ps. VASP, in r²SCAN+rVV10 without spin, then relaxed each glass's atoms and volume at 0 K. Springs kept the hot anions from pairing. So fast a quench leaves more disorder than a real glass has, and the composition may really crystallise or unmix.", "cell": "Number 5 of 6. One cell's values scatter about the glass's.", "atoms_in_the_cell": {"Al": 12, "Hf": 20, "O": 64, "Zr": 3}, "structure": {"method": "A learned potential's quench, last relaxed in r²SCAN+rVV10 by our DFT code.", "cubic_cell_side_angstrom": 10.578, "positions_angstrom": {"Al": [[8.93, 5.49, 4.92], [4.65, 2.2, 8.95], [6.66, 5.44, 3.33], [10.04, 3.51, 7.25], [6.83, 6.99, 0.68], [6.29, 1.15, 3.0], [1.82, 1.95, 0.21], [5.9, 8.35, 8.81], [10.28, 6.37, 7.62], [10.29, 1.82, 3.68], [10.57, 7.97, 4.39], [9.56, 6.55, 2.14]], "Hf": [[5.93, 8.72, 3.64], [7.97, 2.56, 5.38], [1.0, 4.27, 1.88], [4.94, 3.24, 1.23], [2.91, 7.27, 7.44], [8.99, 8.67, 9.95], [8.36, 3.27, 1.42], [1.7, 5.0, 5.26], [2.9, 10.39, 9.07], [10.29, 0.17, 6.84], [2.58, 2.23, 6.96], [5.07, 4.38, 5.82], [8.25, 1.66, 8.82], [2.89, 2.01, 3.53], [3.75, 6.48, 2.47], [4.5, 5.24, 9.23], [5.96, 0.53, 6.48], [8.11, 8.37, 6.72], [1.42, 7.27, 10.32], [3.1, 9.67, 4.77]], "O": [[6.27, 1.31, 8.8], [2.32, 5.32, 3.25], [2.63, 7.83, 1.35], [0.14, 8.89, 0.35], [10.13, 1.89, 8.06], [8.71, 2.44, 3.25], [4.74, 9.62, 9.53], [1.14, 6.52, 6.68], [7.13, 8.17, 5.03], [1.51, 8.73, 4.06], [7.1, 0.92, 4.5], [1.21, 3.67, 6.79], [0.22, 0.55, 2.66], [6.03, 5.12, 7.5], [6.12, 10.13, 2.2], [4.09, 8.04, 3.79], [8.21, 0.17, 10.28], [2.46, 1.0, 5.26], [9.64, 3.98, 5.51], [0.6, 6.09, 1.14], [5.36, 3.54, 9.88], [10.08, 8.17, 2.73], [2.54, 5.94, 9.2], [4.04, 3.59, 7.74], [3.44, 5.78, 6.08], [6.75, 1.87, 1.4], [8.86, 6.45, 6.48], [8.24, 6.27, 3.44], [1.55, 0.33, 7.52], [6.73, 4.36, 1.91], [9.83, 4.87, 8.36], [4.98, 5.32, 3.88], [5.89, 2.54, 6.02], [2.93, 0.11, 2.9], [7.67, 7.39, 8.5], [4.17, 0.94, 7.6], [0.34, 2.83, 0.64], [2.76, 2.88, 1.52], [8.11, 3.33, 7.4], [1.92, 0.2, 0.25], [3.27, 8.94, 6.58], [4.11, 5.18, 0.89], [0.04, 6.17, 4.43], [7.97, 0.86, 6.83], [6.36, 5.83, 10.06], [4.52, 1.4, 0.13], [9.96, 1.42, 5.33], [2.19, 8.56, 8.93], [6.75, 8.59, 10.46], [1.02, 3.06, 3.61], [10.33, 7.36, 9.03], [2.61, 2.1, 9.18], [8.57, 7.0, 0.72], [6.38, 9.31, 7.4], [9.88, 8.95, 5.72], [8.16, 3.37, 9.97], [9.2, 9.62, 8.13], [9.59, 4.65, 2.15], [5.97, 7.06, 2.23], [7.18, 4.52, 4.88], [4.7, 7.13, 8.42], [3.26, 3.37, 5.18], [4.87, 2.23, 3.1], [5.08, 10.17, 4.86]], "Zr": [[1.18, 9.57, 2.04], [6.13, 0.1, 0.13], [7.69, 5.07, 8.59]]}}, "density": {"method": "The volume that VASP's r²SCAN+rVV10 gave after the learned potential's quench.", "known_error": "It was 4% from the measured density (root mean square) in 45 oxide glasses and dense films.", "g_per_cm3": 7.28}, "thermal_conductivity": {"method": "Calculated by the harmonic theory of Allen and Feldman, in r²SCAN+rVV10 without spin, by our plane-wave PAW DFT code. That relaxed the cell's atoms again at its volume, to 0.003 eV/Å, and found its force constants by perturbation theory, at 500 eV and Γ. They were interpolated to 4×4×4 wavevectors, with the long-ranged forces of the Born charges. A mode's diffusivity sums its couplings to the others by the heat flux, and we gave that sum's delta function a Gaussian's standard deviation of 1.3 meV, which is four spacings of the lower half of the modes. The modes have Bose–Einstein statistics, and the structure is frozen at every temperature. Anharmonicity, the long free paths of sound waves, any electrons' heat and a film's interfaces are left out.", "known_error": "It usually reads low, and it failed its check on films. For about 55 bulk oxide glasses at room temperature, it gave a median 0.8 of the measured value, and 0.65 to 1.1 for eight in ten. About a quarter of those were measured as diffusivities, which we multiplied by our own heat capacities. For 19 oxide and nitride films the median was 0.8 too, but that range was 0.5 to 1.6, and it predicted the changes between one laboratory's films no better than assuming none. In–Zn and In–Ga–Zn oxides read 0.45 to 0.75, and no oxide of Hf or Zr could be checked. Other temperatures are nearly unchecked, and the cold values can be much lower still, as Si₃N₄'s was at 100 K.", "cautions": ["Some of these results are doubtful; see the notes after them."], "at_300_k_w_per_m_k": 0.855, "along_x_y_and_z_at_300_k_w_per_m_k": [0.833, 0.879, 0.852], "by_temperature_w_per_m_k": {"100 K": 0.383, "150 K": 0.55, "200 K": 0.682, "250 K": 0.781, "300 K": 0.855, "400 K": 0.949, "500 K": 1.0, "600 K": 1.04}, "notes_on_the_results": {"cautions": ["In this cell, some interpolated modes away from Γ are imaginary, and are left out.", "In this cell, halving or doubling the Gaussian changes the value at 100 K by 12%."]}}, "dielectric_response": {"method": "Perturbation theory in r²SCAN+rVV10 by our DFT code, on a shifted 2×2×2 mesh, with the ions' part from the harmonic modes at Γ. One soft mode can dominate that part in a cell.", "known_error": "These weren't themselves checked against measurements. In 356 oxide cells both constants were a median 2% above those of a method in VASP, whose static constant erred by about 25% against measured oxides. That one was 1.6 to 1.8 times too high for five of nine films with much La or Zr, and only 0.4 to 0.6 of the four highest measured constants, those of Nb₂O₅, SrTa₂O₆, LaLuO₃ and a bismuth borate.", "electronic_dielectric_constant": 3.91, "static_dielectric_constant": 18.3, "mean_born_charges_e": {"Al": 2.94, "Hf": 4.89, "O": -2.31, "Zr": 4.98}}, "run_times": ["r²SCAN+rVV10 relaxation, perturbation theory with a field and Allen–Feldman sums in our DFT code (99 atoms): 710 s on 16 vCPUs (AMD EPYC)."]}